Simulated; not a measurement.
{"property": "adsorption energy", "adsorbate": "MoCl5", "adsorbate_name": "molybdenum pentachloride", "adsorbate_formula": "Cl5Mo", "surface": "Ir(111), with a quarter layer of O in fcc hollows (2×2)", "series": ["Adsorption of compounds of Mo on Ir(111), with a quarter layer of O in fcc hollows (2×2), changing the ligands", "Adsorption of the compounds MCl5 on Ir(111), with a quarter layer of O in fcc hollows (2×2), changing the central atom M", "Adsorption of MoCl5 on metals with adsorbed O, changing the metal, with its usual cover of O"], "definition": "The energy of the slab with one adsorbate, less those of the relaxed clean slab and the free adsorbate, so that a negative one means binding. It has no zero-point, thermal or spin–orbit term.", "method": "Plane-wave PAW DFT, with a dipole correction and Gaussian smearing of 0.2 eV, extrapolated to none. r²SCAN+rVV10 relaxed the slabs at a cutoff of 570 eV with a shifted 2×2 mesh, and their energies are single points with a shifted 3×3 mesh. rev-vdW-DF2 and vdW-DF2 each relaxed the lowest structure and its references again, with no search of its own (so a looser form may be lower in it) and with the slab scaled to its own lattice, at 510 eV (570 for vdW-DF2). The free adsorbate is in a box, at Γ with 0.01 eV of smearing. The DFT code's cutoffs are the middle of a smooth edge, and its single points have its search for lower electronic states. Its runs with the adsorbate are spin-polarised, with a free moment.", "slab": "The slab was cut from the bulk crystal, with 4 atomic layers. The lowest 2 are held at the bulk's places. Its cell has 64 Ir and 4 O, and one adsorbate on one side, which is 0.98 per nm².", "search": "The learned potential PET-MAD with D3 and another learned potential proposed poses from 208 starts and 48 further moves. DFT took a few steps in 12 trials, and went on to relax 4. The search was for the whole molecule, and didn't look for its reactions, whose products may lie much lower. Starts were put in contact, so a barrier may lie between the gas and a structure here.", "known_errors": "This sort of face wasn't checked against measurements. On others r²SCAN+rVV10 mostly bound small adsorbates too strongly, with mean errors of 23% for atoms, radicals and CO on bare metals, 31% for other molecules there and 41% on bare conducting compounds. Against the RPA on its own structures, on Cu, Ru, Mo and TiN, r²SCAN+rVV10 bound molecules more strongly by 0.42 eV on average (44%, in 38 cases), and atoms and radicals by 0.45 eV (12%, in 17). rev-vdW-DF2 did so by 21% and 13%. In 70 random cases, two searches that were at least as thorough as this one differed by over 0.05 eV in five (by up to 1.2 eV, or about 50%), and in a sixth only one of them found a minimum with the molecule whole. So a lower structure is missed in a few per cent or more. In 25 cases, 1.3 to 2 times the area moved the energy by 0.02 eV on average (1%), and 0.19 at most. On ten metallic faces two more held layers moved CO's and O's energies by 0.06 eV on average (2%), and by 0.13 at most. ", "adsorption_energy_eV": {"r²SCAN+rVV10": -3.32, "rev-vdW-DF2": -3.03, "vdW-DF2": -2.38}, "agreement": "The 3 functionals agree on the sign. They span 0.94 eV, or 28% of r²SCAN+rVV10's value.", "lower_product_from_another_start": {"about": "So in r²SCAN+rVV10 the whole adsorbate is at best metastable. The barrier to this wasn't calculated and may be high, and other products may lie lower.", "binding": "It is split into Cl4Mo (bonded to the surface's Ir and O) and Cl (bonded to the surface's Ir). Within the adsorbate 1 Mo–Cl bond opened. Within the slab 2 Ir–O bonds opened.", "energy_from_the_same_zero_eV": {"r²SCAN+rVV10": -4.18, "rev-vdW-DF2": -3.79, "vdW-DF2": null}, "why_null": {"vdW-DF2": "It didn't keep this form in that functional. It is split into Cl3Mo (bonded to the surface's Ir and O) and 2 × Cl (bonded to the surface's Ir). Within the adsorbate 2 Mo–Cl bonds opened. Within the slab 2 Ir–O bonds opened."}}, "in_r²SCAN+rVV10": {"geometry": {"about": "A bond here is a distance within 0.4 Å of the sum of two covalent radii, or 0.3 Å with H.", "binding": "Its Mo is bonded to 1 O of the surface; 2 of its Cl are each bonded to 1 Ir of the surface. Within the slab 2 Ir–O bonds opened.", "bonds_to_the_surface": {"adsorbate Mo (which had bonds to 5 Cl) to surface O (which had bonds to 3 Ir)": {"ang": [1.76], "bond_index_ICOBI": [1.37]}, "adsorbate Cl (which had bonds to 1 Mo) to surface Ir": {"ang": [2.36], "bond_index_ICOBI": [0.41]}, "adsorbate Cl (which had bonds to 1 Mo) to surface Ir (which had 1 O among its neighbours)": {"ang": [2.38], "bond_index_ICOBI": [0.38]}}, "height_of_its_lowest_Cl_over_the_outermost_O_ang": 0.92, "its_most_changed_bonds_free_and_adsorbed_ang": {"Mo–Cl": [[2.235, 2.597], [2.307, 2.624], [2.222, 2.295], [2.306, 2.258]]}, "largest_move_in_the_slab_but_for_H_ang": {"O": 1.72}, "shortest_distance_to_its_periodic_images_ang": 7.14}, "parts_of_the_energy_eV": {"straining_the_slab": 2.0, "straining_the_adsorbate": 2.1, "joining_the_two_in_those_shapes": -7.42}, "rVV10's_term_within_the_whole_eV": -0.72, "bader_charges_e": {"net_on_the_adsorbate's_atoms": -0.02, "at_its_closest_bonds_before_and_after": {"adsorbate Mo (which had bonds to 5 Cl)": [2.08, 2.2], "surface O (which had bonds to 3 Ir)": [-0.83, -0.88], "surface Ir": [-0.06, 0.12], "adsorbate Cl (which had bonds to 1 Mo)": [-0.39, -0.43]}}, "dipole_of_the_free_adsorbate_debye": 0.6, "work_function_clean_and_covered_eV": [5.76, 6.43], "d_band_centre_of_the_clean_site_from_the_fermi_level_eV": {"Ir": -2.27}, "moments_muB": {"free_adsorbate": 1.0, "clean_slab": 0.0, "slab_with_the_adsorbate": 0.78, "of_which_on_the_adsorbate_by_hirshfeld": 0.84}, "vibrations": {"about": "Harmonic and unscaled. The slab is fixed but for atoms bonded to the adsorbate (unless 6.5 or more times as heavy as their partner), so some modes are partly the slab's. The zero-point change is with all of it fixed. The adsorbed list has only modes with over 12% of their kinetic energy on the adsorbate, so it may lack the Mo–O stretching against the surface, in which mostly the slab's lighter atom moves. Modes against the surface are rough, and those under 100 cm⁻¹ aren't listed.", "free_per_cm": [442, 415, 394, 383, 321, 184, 177, 175, 147, 123], "adsorbed_per_cm": [403, 396, 392, 357, 326, 293, 280, 217, 195, 180, 154, 151, 141, 138, 132, 129, 128, 122, 109, 101], "change_of_zero_point_energy_on_adsorption_eV": 0.03}, "other_relaxed_structures": [{"binding": "Its Mo is bonded to 1 O of the surface; 2 of its Cl are each bonded to 1 Ir of the surface; 1 of its Cl is bonded to 2 Ir of the surface.", "closest_bonds": ["adsorbate Mo (which had bonds to 5 Cl) to surface O (which had bonds to 3 Ir), 2.07 Å", "adsorbate Cl (which had bonds to 1 Mo) to surface Ir, 2.42 Å"], "moment_muB": 1.69, "energy_from_the_same_zero_eV": -3.15}], "structure": {"about": "In Å, from the slab's nearest atom, with z along the outward normal.", "cell_ang": [[10.844, 0.0, 0.0], [-5.422, 9.391, 0.0], [0.0, 0.0, 29.0]], "adsorbate": ["Mo 0.03 -0.75 1.59", "Cl 1.70 0.48 2.49", "Cl -1.70 0.36 2.53", "Cl 1.79 -2.28 0.38", "Cl 0.12 -2.47 3.11", "Cl -1.57 -2.42 0.41"], "nearest_atoms_of_the_slab": ["O 0.00 0.00 0.00", "Ir -1.38 -2.36 -1.94", "Ir 1.37 -2.37 -1.97", "O -4.11 -0.80 -0.73", "O -1.40 -5.48 -0.71", "Ir 4.03 -2.33 -2.02", "Ir -4.11 -2.42 -1.95", "Ir 2.73 0.03 -2.04", "Ir 2.66 -4.71 -1.96", "Ir -2.80 -4.69 -1.95", "Ir -2.73 0.05 -1.96", "Ir -0.02 0.01 -1.97", "Ir 0.02 -4.72 -1.96"]}}, "as_the_other_functionals_relaxed_it": {"rev-vdW-DF2": {"lattice_longer_by_percent": 0.6, "bond_from_its_Mo_to_O_ang": 1.77}, "vdW-DF2": {"lattice_longer_by_percent": 4.0, "bond_from_its_Mo_to_O_ang": 1.79}}, "orbital_levels_from_the_vacuum_eV": {"about": "An empty level within 1.2 eV of the vacuum is left out.", "r²SCAN+rVV10": {"free_adsorbate": {"highest_filled": -6.44, "lowest_empty": -5.95}}}, "runs_below": "They are those on the slab with its adsorbate, and any that ran out of memory. The references' had like inputs, and are left out with their warnings. The first steps were stopped after six on purpose, which the DFT code can call a failure.", "run_times": ["relaxations with a learned potential, and not DFT (74 atoms): 15 s on one shared H100.", "search for poses with the learned potential PET-MAD-S 1.6.0 and D3 (74 atoms): 577 s on 16 vCPUs (Intel Xeon).", "r²SCAN+rVV10 first steps from several poses in the DFT code, 4 runs (74 atoms): 940 to 2,433 s each on 8 vCPUs (AMD EPYC, Intel Xeon).", "r²SCAN+rVV10 relaxation, 2 runs (74 atoms): 2,210 to 2,607 s each on 8 vCPUs (Intel Xeon).", "run in the DFT code that needed more memory, 2 runs: 219 to 1,902 s each on 8 vCPUs (AMD EPYC, Intel Xeon).", "r²SCAN+rVV10 forces at displaced structures, for vibrations, in the DFT code (74 atoms): 5,681 s on 16 vCPUs (AMD EPYC).", "run in the DFT code that needed more memory: 2,444 s on 16 vCPUs (Intel Xeon).", "r²SCAN+rVV10 single point (74 atoms): 1,190 s on 32 vCPUs (AMD EPYC).", "r²SCAN+rVV10 single point (74 atoms): 447 s on 16 vCPUs (AMD EPYC).", "r²SCAN+rVV10 single point (74 atoms): 462 s on 8 vCPUs (AMD EPYC).", "rev-vdW-DF2 relaxation, 2 runs (74 atoms): 275 to 1,046 s each on 8 vCPUs (Intel Xeon).", "rev-vdW-DF2 single point (74 atoms): 546 s on 16 vCPUs (AMD EPYC).", "vdW-DF2 relaxation (74 atoms): 200 s on 16 vCPUs (AMD EPYC).", "vdW-DF2 single point, 2 runs (74 atoms): 164 to 382 s each on 16 vCPUs (AMD EPYC).", "rev-vdW-DF2 single point (74 atoms): 124 s on 8 vCPUs (AMD EPYC).", "vdW-DF2 relaxation (74 atoms): 866 s on 8 vCPUs (Intel Xeon)."]}